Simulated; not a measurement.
{"series": "Ni(dmap)2* → Ni(CH3N(CH3)CH2C(CH3)O)(dmap)* + H* (dmap is 1-dimethylamino-2-propoxide, C5H12NO) on NiAl(110)", "what_changes": "the layer that covers the face", "about": "These values are gathered from the members' own records, and the series may have further members that aren't given here. A pair of members is compared in the methods that have both. The methods disagree on it if two put it in opposite orders, each by more than any stated margin, and it's otherwise too close to tell if one is within that margin. Signs are counted likewise. A percentage is null where the mean size is within the margin. Agreement between methods doesn't show that they're right.", "quantities": [{"quantity": "the top above the free molecule, in eV", "methods_and_checks": ["Plane-wave PAW DFT. rev-vdW-DF2 made the structures and vibrations, from starts that learned potentials proposed, and r²SCAN+rVV10, optB88-vdW and RPBE are single points on those structures. optB88-vdW is close kin to rev-vdW-DF2, so their agreement shows little. RPBE has no dispersion, so it binds large fragments too weakly, to the slab and to each other. A star marks what is adsorbed. Energies are electronic, with no zero-point energy unless they say so. PET-MAD ran with D3 dispersion. A covered cell keeps its whole layer, and no barrier to getting through that is counted. Against 15 barriers of small molecules on Ru, Rh, Ir and NiAl, derived from measurements (three are those of functionals that match molecular beams, one of them RPBE), the mean absolute error was 0.41 eV (46% of the mean size) in rev-vdW-DF2, 0.50 (55%) in r²SCAN+rVV10, 0.35 (39%) in optB88-vdW and 0.16 (18%) in RPBE. On average rev-vdW-DF2 put the 7 from the gas 0.56 eV (77%) too low, the 5 splittings on the surface 0.29 eV (31%) too low and the 3 recombinations 0.28 eV (22%) too high. In rev-vdW-DF2, 29 differences between them of over 0.2 eV (0.87 on average) were 58% off, and 86% had the right sign. So rev-vdW-DF2 missed our pass mark (0.2 eV and 25%, with differences under 50% off and 85% right in sign). RPBE met it. Trends between faces are barely tested. No measured case had a halogen, a precursor or a large ligand, or was on Mo or a silicide. That check is of clean faces. Among spectators only two values were checked, water's binding among O on Ru and CO's barrier to burning among O on Rh (with 0.44 of a layer, against the measured 0.5), and the mean absolute error was 0.18 eV (20% of the mean size) in rev-vdW-DF2, 0.33 (37%) in r²SCAN+rVV10, 0.18 (21%) in optB88-vdW and 0.27 (30%) in RPBE. These are too few for a pass."], "members": [{"member": "none", "rev-vdW-DF2": -0.71, "r²SCAN+rVV10": -1.22, "optB88-vdW": -0.9, "RPBE": 1.42}, {"member": "dmap*, 2 in the cell, or 1.2 a nm² (dmap is 1-dimethylamino-2-propoxide, C5H12NO)", "note": "Its own record lists doubts. ", "rev-vdW-DF2": -0.18, "r²SCAN+rVV10": -0.61, "optB88-vdW": -0.6, "RPBE": 2.45}, {"member": "CH3CH(CH2)CH3*, 3 in the cell, or 1.8 a nm² (CH3CH(CH2)CH3 is isobutyl, C4H9)", "note": "Its own record lists doubts.", "rev-vdW-DF2": -0.72, "r²SCAN+rVV10": -0.7, "optB88-vdW": -1.19, "RPBE": 1.58}, {"member": "dmap*, 3 in the cell, or 1.8 a nm² (dmap is 1-dimethylamino-2-propoxide, C5H12NO)", "note": "Its own record lists doubts. ", "rev-vdW-DF2": 0.82, "r²SCAN+rVV10": 0.77, "optB88-vdW": 0.51, "RPBE": 2.82}, {"member": "CH3*, 4 in the cell, or 2.4 a nm²", "note": "Its own record lists doubts.", "rev-vdW-DF2": -0.59, "r²SCAN+rVV10": -1.18, "optB88-vdW": -0.72, "RPBE": 1.8}, {"member": "Al(CH3)*, 8 in the cell, or 4.9 a nm²", "note": "Its own record lists doubts.", "rev-vdW-DF2": 0.07, "r²SCAN+rVV10": -0.14, "optB88-vdW": -0.18, "RPBE": 2.83}, {"member": "C2H5*, 8 in the cell, or 4.9 a nm²", "note": "Its own record lists doubts.", "rev-vdW-DF2": 0.41, "r²SCAN+rVV10": 0.33, "optB88-vdW": 0.07, "RPBE": 2.75}, {"member": "CH3*, 12 in the cell, or 7.3 a nm²", "rev-vdW-DF2": 0.59, "r²SCAN+rVV10": 0.39, "optB88-vdW": 0.5, "RPBE": 2.47}, {"member": "H*, 18 in the cell, or 11.0 a nm²", "note": "Its own record lists doubts.", "rev-vdW-DF2": -0.34, "r²SCAN+rVV10": -0.44, "optB88-vdW": -0.66, "RPBE": 1.95}, {"member": "Al*, 20 in the cell, or 12.2 a nm²", "note": "On the lowest proposed path DFT couldn't converge this step's saddle, so the barrier is only an estimate, which may be too high or too low. Its own record lists doubts.", "rev-vdW-DF2": -0.85, "r²SCAN+rVV10": -1.19, "optB88-vdW": -1.07, "RPBE": 0.79}, {"member": "Ni*, 36 in the cell, or 21.9 a nm²", "note": "Its own record lists doubts.", "rev-vdW-DF2": -1.96, "r²SCAN+rVV10": -2.6, "optB88-vdW": -2.1, "RPBE": 0.38}], "agreement": {"margin": 0.05, "all methods but RPBE": {"on_each_member's_sign": {"agree": 10, "disagree": 1}, "on_each_pair's_order": {"agree": 47, "disagree": 4, "too_close_to_tell": 4}}, "all methods": {"on_each_member's_sign": {"agree": 3, "disagree": 8}, "on_each_pair's_order": {"agree": 42, "disagree": 7, "too_close_to_tell": 6}}, "r²SCAN+rVV10 against rev-vdW-DF2": {"on_each_member's_sign": {"agree": 10, "disagree": 1}, "on_each_pair's_order": {"agree": 49, "disagree": 2, "too_close_to_tell": 4}, "mean_difference": -0.285, "mean_absolute_difference_as_percent_of_the_mean_size": 43.8, "mean_absolute_difference_in_changes_between_members_as_percent_of_their_mean_size": 30.2}, "optB88-vdW against rev-vdW-DF2": {"on_each_member's_sign": {"agree": 10, "disagree": 1}, "on_each_pair's_order": {"agree": 52, "disagree": 1, "too_close_to_tell": 2}, "mean_difference": -0.262, "mean_absolute_difference_as_percent_of_the_mean_size": 39.8, "mean_absolute_difference_in_changes_between_members_as_percent_of_their_mean_size": 16.0}, "RPBE against rev-vdW-DF2": {"on_each_member's_sign": {"agree": 4, "disagree": 7}, "on_each_pair's_order": {"agree": 49, "disagree": 3, "too_close_to_tell": 3}, "mean_difference": 2.25, "mean_absolute_difference_as_percent_of_the_mean_size": 341.2, "mean_absolute_difference_in_changes_between_members_as_percent_of_their_mean_size": 40.9}}}]}